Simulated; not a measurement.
{"formula": "VO2F", "space_group": "P2_12_12_1", "property": "effective masses", "method": {"name": "r²SCAN without spin–orbit coupling or phonons, as the bare bands' conductivity masses, averaged over each edge's carriers at 300 K", "program": "The DFT code and BoltzTraP2 26.3.1", "known_error": "In our tests against HSE06 with spin–orbit coupling, r²SCAN's mean masses were 8% off for the electrons of 12 semiconductors and 13% off for the holes of nine, which were mostly too light."}, "notes": ["A carrier's mass is the harmonic mean over directions.", "The distance to the next band is the least at one k-point, among the states within 0.1 eV of the edge.", "Values are capped at 50 mₑ. A heavier mass is only rough, and the interpolation's noise can make it far too light.", "Coordinates of k are in the reciprocal axes of the conventional cell.", "The remaining notes are on the crystal's structure and ground state.", "In our tests on thirteen oxides of pentavalent V, the gap in r²SCAN was from 13% narrower than the measured one to 30% wider, and more often wider."], "caution": "Some of these results are doubtful; see the notes after them.", "structure": {"cell": {"a": 4.906, "b": 5.057, "c": 8.675}, "sites": [["V", "4a", 0.12, 0.1324, 0.127], ["O", "4a", 0.0948, 0.6506, 0.5168], ["O", "4a", 0.0706, 0.3815, 0.2516], ["F", "4a", 0.1165, 0.1058, 0.6196]], "relaxed_in": "r²SCAN", "starting_structure": "a calculated one from the Materials Project"}, "values": {"electron_mass_mₑ": 2.5, "electron_masses_by_direction_mₑ": {"along b": 0.86, "along c": "over 50", "along a": "over 50"}, "electron_density_of_states_mass_mₑ": 13, "effective_density_of_conduction_states_at_300_K_per_cm3": 1.2e+21, "conduction_bottom_at": "near k = (0.32, 0, 0)", "distance_to_the_next_conduction_band_eV": 0.0, "hole_mass_mₑ": 2.9, "hole_masses_by_direction_mₑ": {"along b": 1.1, "along c": 13, "along a": 18}, "hole_density_of_states_mass_mₑ": 10, "effective_density_of_valence_states_at_300_K_per_cm3": 8.4e+20, "valence_top_at": "zone-boundary point k = (0.5, 0, 0.5)", "distance_to_the_next_valence_band_eV": 0.0}, "ground_state": {"method": "r²SCAN", "program": "dft", "energy_above_hull_meV_per_atom": 48, "magnetic_order": "none"}, "notes_on_the_results": {"notes": ["The conduction band comes within 0.02 eV of its bottom at a point near k = (0.33, 0, 0.22) too.", "Electrons, whose edge lies at a point near k = (0.32, 0, 0): 0.86 mₑ along b, 58 along c and 97 along a, with a harmonic mean of 2.53. Their band comes within 0.02 eV of that edge at a point near k = (0.33, 0, 0.22), where the gap counts as direct. Their density-of-states mass, with all bands and valleys, is 12.9 mₑ. At the edge's own wavevector, the next band lies 0.02 eV higher. Among the states within 0.1 eV of the edge, that vertical distance falls to zero.", "The valence band comes within 0.02 eV of its top at a point near k = (0.33, 0, 0.22) too.", "Two bands meet at the valence top, to within 5 meV.", "HSE06 puts the conduction bottom near k = (0.4, 0, 0), so the electrons' masses may differ from these.", "HSE06 puts the valence top at zone-boundary point k = (0, 0, 0.5), so the holes' masses may differ from these.", "The remaining notes are on the crystal's structure and ground state.", "Another structure of this formula, one from the Materials Project in space group Cc, lies 44 meV per atom below the crystal."]}, "run_times": {"this_property": ["r²SCAN single point with band energies, 5 runs (16 atoms, 48 k-points): from 8 s (bands at 60 k-points) to 27 s (bands at 320 k-points) on 16 vCPUs (AMD EPYC), summing to 81 s.", "r²SCAN single point with band energies (16 atoms, 48 k-points, bands at 2 k-points): 6 s on 4 vCPUs (AMD EPYC).", "BoltzTraP2, band interpolation and Boltzmann transport (16 atoms, 8 bands, 452 irreducible k-points): 7 s on 4 vCPUs (AMD EPYC).", "Together these used 22 vCPU-minutes."]}}